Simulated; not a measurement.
{"formula": "TiSn2O4", "space_group": "P4_2/mbc", "property": "point defect", "of": {"defect": "interstitial Ti"}, "method": {"name": "HSE06 supercell at one k-point, with the atoms held where r²SCAN left them after a search in PBEsol, and corrected for its size", "program": "VASP 6.6.1, with our DFT code for the band gap and the permittivities, and pydefect 0.10.1 for the correction", "known_error": "This sort of defect wasn't checked systematically, but donors' levels deeper than 0.1 eV were 0.3 eV from measured ones on average, and anion vacancies' 0.5 eV."}, "notes": ["Charges from +4 to 0 were calculated, in a supercell of 56 atoms whose images lie 10.4 Å apart. There, at one mean-value k-point, away from Γ, VASP relaxed 16 defect structures with PBEsol, and then, with r²SCAN, the best at each charge that the defect held. A relaxation stops, often at its first step in the second functional, once it is predicted to gain under 4 meV more in the first or 8 meV in the second, and that gain is counted. One that runs out of steps may have up to 50 meV left. The size correction (after Kumagai and Oba) uses a static permittivity of 22 to over 200 by axis.", "VASP then ran HSE06 on six of the defect's structures and on the perfect cell, with the atoms held. Those are the states that were stable in r²SCAN or might become so, and the hybrid hasn't tested any other charge. The valence-band top is the perfect cell's highest level, moved by r²SCAN's step from its k-point to the true top, and the gap of 2.0 eV is HSE06's by our DFT code. These values leave out spin–orbit coupling, which hardly changes the ground state's gap.", "Each charge's spin was chosen in PBEsol, at a k-point that splits degenerate levels, so a higher one may be the true one. Only its likeliest places were calculated, so a lower one may have been missed. Only the nearest neighbours are listed, so longer bonds may be left out.", "The remaining notes are on the crystal's structure and ground state.", "The gap in r²SCAN is typically 20 to 30% too narrow, by our tests."], "caution": "Some of these results are doubtful; see the notes after them.", "values": {"host_band_gap_eV": 1.96, "stable_charges": null, "transition_levels": [{"charges": "+4/+3", "above_valence_band_eV": 1.19, "below_conduction_band_eV": 0.77}, {"charges": "+3/0", "above_valence_band_eV": null, "below_conduction_band_eV": null}]}, "structure": {"cell": {"a": 8.535, "c": 5.922}, "sites": [["Ti", "4d", 0, 0.5, 0.25], ["Sn", "8h", 0.148, 0.1633, 0], ["O", "8g", 0.3366, 0.8366, 0.25], ["O", "8h", 0.0979, 0.6191, 0]], "relaxed_in": "r²SCAN", "starting_structure": "a calculated one from the Materials Project"}, "ground_state": {"method": "r²SCAN", "program": "our DFT code", "energy_above_hull_meV_per_atom": 23, "magnetic_order": "none"}, "notes_on_the_results": {"notes": ["As the Fermi level rises through the gap, the defect's charge seems to go from +4 to +3, then 0. (+4/+3) lies 1.19 eV above the valence-band top and 0.77 eV below the conduction-band bottom. (+3/0) isn't settled: at a charge of +2, a further electron may well be held like the one before it, but this method can't show by how much. Whatever that state's energy, the charges +3 and +1 cross 1.84 eV above the valence-band top and 0.12 eV below the conduction-band bottom. The charge of 0 may not be stable at all, since the state at a charge of +2 may lie lower. No negative state was found to be stable in the gap.", "Counting from the valence-band top, the study from r²SCAN's energies, in the same gap, has (+4/+3) at 1.33 eV; (+3/0) unsettled at 1.62 eV. Not all of that study's levels are settled.", "At a charge of +4, it has 3 O at 1.81 to 2.06 Å, and one Sn atom has moved 1.1 Å away from it. At a charge of +3, with one unpaired electron and 89% of the atoms' spin on one Ti, it has 3 O at 1.90 to 2.04 Å, and one Sn atom has moved 1.1 Å away from it. At a charge of 0, with two unpaired electrons and 84% of the atoms' spin on four Ti, it has 3 O at 1.92 to 2.03 Å, and one Sn atom has moved 1.0 Å away from it.", "Where Ti has a partly filled d or f shell, its levels are less sure, since its structures and spins are r²SCAN's, and a hybrid too can misplace such a shell. No run was made at a negative charge, since the search stops where PBEsol shows no level of the defect's own for more electrons, so such a state isn't ruled out.", "These further numbers aren't settled. By HSE06's own states, at +4, +3, +2, +1 and 0, (+3/0) lies 0.27 eV below the conduction-band bottom, and (+3/+2) lies 0.14 eV inside the conduction band."]}, "run_times": {"this_property": ["Our DFT code, r²SCAN single point (28 atoms, 24 k-points): 16 s on 4 vCPUs (Intel Xeon 6975P-C).", "Our DFT code, HSE06 single point with band energies (28 atoms, 54 k-points, bands at 1 k-point): 4.2 min on 16 vCPUs (AMD EPYC).", "Our DFT code, r²SCAN single point with band energies (28 atoms, 54 k-points, bands at 4 k-points): 20 s on 4 vCPUs (AMD EPYC).", "Our DFT code, r²SCAN DFPT Γ-point phonons, permittivity and Born charges with their ground state (28 atoms, 54 k-points, further k-points of its own for the field's response): 3.7 min on 16 vCPUs (AMD EPYC).", "Our DFT code, r²SCAN DFPT Γ-point phonons with their ground state (28 atoms, 192 k-points): 12 min on 16 vCPUs (Intel Xeon).", "pydefect, finite-size charge corrections, 30 runs: 2 to 8 s each on 4 vCPUs (AMD EPYC), summing to 1.7 min.", "Its runs, timed or not, include those on the perfect crystal, and the semilocal search for the defect's structures."]}}